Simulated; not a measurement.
{"formula": "PaPt5", "space_group": "F-43m", "property": "electric field gradients and quadrupole couplings", "method": {"name": "r²SCAN", "program": "dft", "known_error": "These runs use's own PAW data, which differ from the ground state's."}, "notes": ["The gradients are for atoms at rest. Vzz is the tensor's principal value of largest size. A site's number counts its element's sites in the structure's order.", "Spin–orbit coupling is left out, which can move the gradients at and beside Pa and Pt. In our tests it moved some heavy elements' by next to nothing, and Bi's in Bi₂Se₃ by over half.", "The remaining notes are on the crystal's structure and ground state.", "Few compounds of Pa have been made, so a missing competing phase is likelier than usual.", "DFT can miss strong correlation in the 5f bands of protactinium, so the real states at the Fermi level may be quite different."], "values": {"sites": {"Pa": {"Vzz_1e21_V_per_m2": 0.0}, "Pt1": {"Vzz_1e21_V_per_m2": 0.0}, "Pt2": {"Vzz_1e21_V_per_m2": -22.0, "asymmetry": 0.0, "Vzz_axis": "along ⟨111⟩"}}}, "structure": {"cell": {"a": 7.469}, "sites": [["Pa", "4a", 0, 0, 0], ["Pt", "4c", 0.25, 0.25, 0.25], ["Pt", "16e", 0.6245, 0.6245, 0.6245]], "relaxed_in": "r²SCAN", "starting_structure": "a calculated one from the Materials Project"}, "ground_state": {"method": "r²SCAN", "program": "dft", "energy_above_hull_meV_per_atom": 0, "magnetic_order": "none"}, "notes_on_the_results": {"notes": ["By Löwdin's projections in the DFT code, Pt2's d orbitals hold 8.85 electrons, and dxy + dx²−y² − (dxz + dyz)/2 − dz² is +0.12, with z along the axis of Vzz. These counts move charge from anions to cations, so they compare only between sites with like neighbours, and to about 0.03 electron. A positive imbalance makes Vzz more positive, but uneven p orbitals, which aren't counted, often outweigh it.", "The gradient at Pt2 is what is left of large parts that cancel.", "We haven't compared a gradient at Pt2 with measurement, so the known error doesn't cover it."]}, "run_times": {"this_property": ["r²SCAN single point with electric field gradients (6 atoms, 16×16×16 k-mesh): 21 s on 4 vCPUs (AMD EPYC).", "r²SCAN single point with electric field gradients on a coarser k-mesh as a check (6 atoms, 12×12×12 k-mesh): 17 s on 4 vCPUs (Intel Xeon).", "r²SCAN single point (6 atoms, 1,024 k-points): 17 s on 4 vCPUs (AMD EPYC).", "Together these used 3.7 vCPU-minutes."]}}